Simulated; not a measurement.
{"conductor": "MoSi2 (C11b)", "space_group": "I4/mmm (139)", "shape": "a free-standing (110) film", "atoms_in_the_bare_cut's_repeat": "Mo5Si10", "cover_on_the_upper_face": "H", "nominal_thickness_nm_at_r²SCAN's_lattice": 1.13, "series": ["The (110) films of MoSi2 (C11b), with H on the upper face", "Covers on the 1.13 nm (110) film of MoSi2 (C11b)"], "about": "The ballistic conductance counts the channels that are open along the current, with the atoms at rest. It's the most that this perfect periodic structure could pass, with ideal contacts, and isn't a resistivity: a real line conducts far less once it's longer than a mean free path, and roughness can scatter its surface's states most.", "method": "Plane-wave PAW DFT in VASP, in r²SCAN, PBEsol and RPBE, at 450 eV, with the datasets H, Si and Mo_pv, about 13 Å of vacuum and no dipole correction. The structure is r²SCAN's, and in PBEsol and RPBE it's scaled evenly to that method's own bulk volume, without being relaxed again. The self-consistent run, which gives the work function, has a Gaussian smearing of 0.06 eV, and k-points that span 60 Å or more. In its fixed potential we took the bands and their slopes at 583 k-points in r²SCAN, on a mesh that is 2 times as fine near the Fermi level. Our own script then continued each level linearly across its cell of that mesh, found the chemical potential at 300 K, and averaged the number of open channels over the electrons' energies. The bulk's values are calculated likewise, along the same direction. The nominal thickness is that of a layer that holds the conductor's atoms at the bulk's mean volume for an atom. The adsorption energy is over the bare film and half of a molecule of H2, at 0 K and with no zero-point energy, so a negative one binds. 1 fΩ m² is 10⁻¹⁵ Ω m², and one quantum is 77.5 µS.", "structure_found_by": "It's a flat cut through the crystal. It keeps r²SCAN's bulk lattice along its plane, in the shortest repeat. PBEsol relaxed all its atoms, both as cut and from a shaken start with no symmetry. The shaken one ended no lower, to within 6 meV, so r²SCAN then relaxed the other. Longer repeats and other packings weren't searched, so it needn't be the lowest form, and a real film might reconstruct or break up. One H atom in each repeat was then set on the upper face at 6 places in turn, and the whole film was shaken and relaxed in PBEsol. Those ended up to 0.71 eV apart, and r²SCAN relaxed the lowest, in any symmetry that it nearly had and that cost it no energy. Other coverages, other orders and starts beneath the face weren't tried. The cover has one atom in each repeat of the bare film, or 5.6 per nm². It's perfectly ordered, so it changes the bands but scatters nothing. Its atoms lie 4.5 Å apart, in rows that are 3.9 Å apart and run at 60° to [1-1-1] and 60° to [1-10]. r²SCAN's relaxation has 0.1 eV of smearing, and k-points that span 40 Å or more. With those it also tried a start with parallel moments and one with mixed signs. No moment of 0.1 μB stayed that lowers the cell by 3 meV, so the final runs start with no spin.", "tests": "Our sums gave free electrons' exact conductance within 1% in one, two and three dimensions, but they can miscount at a node or a small gap, usually upwards, unless the mesh there is very fine. Several metals' bulk conductances are within about 1% of those that a second code, our DFT code, gave by another method, and CoSi's and CuAl2's within 3%. A finer mesh moved most tested bulks' by at most about 1%. In seven films, of Cu, Ru, Mo, NiAl, MoP, CoSi and NbAs, a cutoff of 600 eV, 5 Å more vacuum, denser k-points or a finer mesh for the bands moved r²SCAN's conductance by at most 1.1%, its excess energy by 0.4% and its work function by 0.03 eV (0.7%). ", "lab_check": "The conductance hasn't been checked against measurements. The work functions missed our check, on 24 clean faces of ten elements, in films of 1.5 nm or more, against Derry, Kern and Worth's recommended values (as arXiv:1902.07811 quotes them). On average r²SCAN's were 0.28 eV (5.9%) off, PBEsol's 0.20 eV (4.2%) and RPBE's 0.41 eV (8.7%), mostly too low, where our mark was 5%. Their changes between faces were 38 to 43% off, against a mark of 35%, though about 89% had the right sign.", "results": {"r²SCAN": {"ballistic_conductance_along": {"[1-1-1]": {"in_quanta_of_2e2_over_h_per_nm_of_width": 4.19, "per_area_of_the_cross_section_per_fOhm_m2": 0.286, "the_bulk's_per_fOhm_m2": 0.135, "over_the_bulk's": 2.12, "over_the_bare_film's": 0.912, "quanta_with_the_chemical_potential_shifted_by_eV": {"-0.2": 6.46, "-0.1": 5.09, "+0.1": 4.86, "+0.2": 5.24}, "conductivity_over_the_bulk's_if_all_states_had_one_lifetime": 1.52}, "[1-10]": {"in_quanta_of_2e2_over_h_per_nm_of_width": 4.11, "per_area_of_the_cross_section_per_fOhm_m2": 0.281, "the_bulk's_per_fOhm_m2": 0.113, "over_the_bulk's": 2.5, "over_the_bare_film's": 0.735, "quanta_with_the_chemical_potential_shifted_by_eV": {"-0.2": 5.83, "-0.1": 4.82, "+0.1": 5.39, "+0.2": 6.37}, "conductivity_over_the_bulk's_if_all_states_had_one_lifetime": 2.15}}, "density_of_states_at_the_chemical_potential_per_eV_and_atom_of_the_conductor": 0.227, "the_bulk's_density_of_states": 0.0679, "mean_of_the_two_faces'_work_functions_eV": 4.71, "adsorption_energy_eV_per_atom": -0.24}, "PBEsol": {"lengths_scaled_by": 0.9975, "ballistic_conductance_along": {"[1-1-1]": {"in_quanta_of_2e2_over_h_per_nm_of_width": 4.75, "per_area_of_the_cross_section_per_fOhm_m2": 0.326, "the_bulk's_per_fOhm_m2": 0.156, "over_the_bulk's": 2.09, "over_the_bare_film's": 0.952, "quanta_with_the_chemical_potential_shifted_by_eV": {"-0.2": 6.99, "-0.1": 5.43, "+0.1": 5.27, "+0.2": 5.48}, "conductivity_over_the_bulk's_if_all_states_had_one_lifetime": 1.38}, "[1-10]": {"in_quanta_of_2e2_over_h_per_nm_of_width": 4.76, "per_area_of_the_cross_section_per_fOhm_m2": 0.326, "the_bulk's_per_fOhm_m2": 0.122, "over_the_bulk's": 2.68, "over_the_bare_film's": 0.802, "quanta_with_the_chemical_potential_shifted_by_eV": {"-0.2": 6.23, "-0.1": 5.05, "+0.1": 6.21, "+0.2": 6.87}, "conductivity_over_the_bulk's_if_all_states_had_one_lifetime": 2.03}}, "density_of_states_at_the_chemical_potential_per_eV_and_atom_of_the_conductor": 0.314, "the_bulk's_density_of_states": 0.0801, "mean_of_the_two_faces'_work_functions_eV": 4.77, "adsorption_energy_eV_per_atom": -0.36}, "RPBE": {"lengths_scaled_by": 1.0085, "ballistic_conductance_along": {"[1-1-1]": {"in_quanta_of_2e2_over_h_per_nm_of_width": 4.55, "per_area_of_the_cross_section_per_fOhm_m2": 0.309, "the_bulk's_per_fOhm_m2": 0.145, "over_the_bulk's": 2.13, "over_the_bare_film's": 0.949, "quanta_with_the_chemical_potential_shifted_by_eV": {"-0.2": 7.0, "-0.1": 5.39, "+0.1": 4.99, "+0.2": 5.3}, "conductivity_over_the_bulk's_if_all_states_had_one_lifetime": 1.4}, "[1-10]": {"in_quanta_of_2e2_over_h_per_nm_of_width": 4.43, "per_area_of_the_cross_section_per_fOhm_m2": 0.3, "the_bulk's_per_fOhm_m2": 0.116, "over_the_bulk's": 2.59, "over_the_bare_film's": 0.782, "quanta_with_the_chemical_potential_shifted_by_eV": {"-0.2": 6.3, "-0.1": 5.01, "+0.1": 5.68, "+0.2": 6.32}, "conductivity_over_the_bulk's_if_all_states_had_one_lifetime": 2.02}}, "density_of_states_at_the_chemical_potential_per_eV_and_atom_of_the_conductor": 0.309, "the_bulk's_density_of_states": 0.0802, "mean_of_the_two_faces'_work_functions_eV": 4.62, "adsorption_energy_eV_per_atom": -0.11}}, "agreement_on_the_conductance_per_area": {"[1-1-1]": {"range_across_methods_as_percent_of_their_mean": 13, "it_is": "above the bulk's in every method"}, "[1-10]": {"range_across_methods_as_percent_of_their_mean": 15, "it_is": "above the bulk's in every method"}}, "inside_the_film": {"about": "In r²SCAN. The shares of the conductance along [1-1-1] weigh each state by its projections on the atoms' spheres, which favour d orbitals.", "layers": 5, "spacings_of_the_top_layers_in_the_bulk_and_here_A": [[2.265, 2.254], [2.265, 2.271], [2.265, 2.269]], "the_cover": {"atoms_per_nm2": 5.6, "height_over_the_conductor's_highest_atom_A": 1.68, "bonds_within_1.25_times_its_shortest_A": {"Mo": [1.75]}, "percent_of_the_conductance": 0.4}, "percent_of_the_conductance_by_layer_from_the_top": [["MoSi2", 47.2], ["MoSi2", 4.5], ["MoSi2", 5.2], ["MoSi2", 6.5], ["MoSi2", 36.2]]}, "structure_in_r²SCAN": {"repeat_A": [[4.5187, 0.0, 0.0], [2.2478, 3.9199, 0.0]], "currents'_directions": {"[1-1-1]": [1.0, 0.0, 0.0], "[1-10]": [0.501, -0.865, 0.0]}, "atoms_A": [["Si", 4.505, 2.681, 7.449], ["Si", 2.299, 1.403, 7.449], ["Mo", 0.019, 0.082, 7.507], ["Si", 1.131, 0.727, 9.677], ["Si", 5.672, 3.357, 9.677], ["Mo", 3.402, 2.042, 9.694], ["Si", 4.525, 2.692, 11.963], ["Si", 2.279, 1.392, 11.963], ["Mo", 0.019, 0.082, 11.929], ["Si", 1.14, 0.732, 14.241], ["Si", 5.663, 3.352, 14.241], ["Mo", 3.402, 2.042, 14.184], ["Si", 4.499, 2.678, 16.498], ["Si", 2.305, 1.407, 16.498], ["Mo", 0.019, 0.082, 16.433], ["H", 0.019, 0.082, 18.179]]}, "run_times": ["r²SCAN relaxation of a bulk crystal, in VASP, 2 runs (3 atoms): 66 to 120 s each on 16 vCPUs (AMD EPYC).", "r²SCAN bands of a bulk crystal, in VASP (3 atoms): 1,870 s on 32 vCPUs (AMD EPYC).", "PBEsol relaxation of a bulk crystal, in VASP, 2 runs (3 atoms): 22 to 82 s each on 16 vCPUs (AMD EPYC).", "PBEsol bands of a bulk crystal, in VASP (3 atoms): 636 s on 32 vCPUs (AMD EPYC).", "RPBE relaxation of a bulk crystal, in VASP, 2 runs (3 atoms): 21 to 88 s each on 16 vCPUs (AMD EPYC).", "RPBE bands of a bulk crystal, in VASP (3 atoms): 575 s on 32 vCPUs (AMD EPYC).", "PBEsol relaxation of a film, in VASP, 9 runs (15 to 16 atoms): 233 to 1,263 s each on 16 vCPUs (AMD EPYC).", "r²SCAN relaxation of a film, in VASP, 2 runs (15 to 16 atoms): 746 to 1,340 s each on 16 vCPUs (AMD EPYC, Intel Xeon).", "r²SCAN single point of a film, in VASP, 5 runs (15 to 16 atoms): 470 to 1,164 s each on 16 vCPUs (AMD EPYC, Intel Xeon).", "r²SCAN bands of a film, in VASP, 2 runs (15 to 16 atoms): 5,266 to 5,862 s each on 16 vCPUs (AMD EPYC, Intel Xeon).", "r²SCAN single point of a bulk crystal, in VASP (3 atoms): 159 s on 16 vCPUs (Intel Xeon).", "PBEsol bands of a film, in VASP, 2 runs (15 to 16 atoms): 2,489 to 3,159 s each on 16 vCPUs (Intel Xeon).", "PBEsol single point of a bulk crystal, in VASP (3 atoms): 127 s on 16 vCPUs (AMD EPYC).", "RPBE bands of a film, in VASP, 2 runs (15 to 16 atoms): 2,503 to 3,427 s each on 16 vCPUs (AMD EPYC).", "RPBE single point of a bulk crystal, in VASP (3 atoms): 90 s on 16 vCPUs (Intel Xeon).", "PBEsol relaxation of a film, in VASP, which ended unfinished, 4 runs (16 atoms): 1,718 to 2,622 s each on 16 vCPUs (AMD EPYC).", "r²SCAN relaxation of a molecule, in VASP, 2 runs (2 atoms): 26 to 31 s each on 16 vCPUs (AMD EPYC).", "r²SCAN single point of a molecule, in VASP (2 atoms): 12 s on 16 vCPUs (AMD EPYC).", "PBEsol single point of a film, in VASP (15 atoms): 172 s on 16 vCPUs (AMD EPYC).", "PBEsol relaxation of a molecule, in VASP, 2 runs (2 atoms): 6 to 11 s each on 16 vCPUs (AMD EPYC, Intel Xeon).", "PBEsol single point of a molecule, in VASP (2 atoms): 7 s on 16 vCPUs (AMD EPYC).", "RPBE single point of a film, in VASP (15 atoms): 250 s on 16 vCPUs (AMD EPYC).", "RPBE relaxation of a molecule, in VASP, 2 runs (2 atoms): 6 to 25 s each on 16 vCPUs (AMD EPYC).", "RPBE single point of a molecule, in VASP (2 atoms): 8 s on 16 vCPUs (AMD EPYC)."]}